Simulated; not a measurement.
{"formula": "NaSi2N3", "space_group": "Cmc2_1", "property": "lattice thermal conductivity", "of": {"temperature_K": 300}, "method": {"name": "the phonons' Boltzmann equation with three-phonon, four-phonon and isotope scattering, and wave-like tunnelling between branches, on forces from r²SCAN", "program": "The DFT code, phono3py 4.13 and FourPhonon 1.3, with our own scripts for the force constants", "known_error": "In our test of r²SCAN near 300 K on 44 crystals that are bonded in three dimensions, it lay typically 13% above single crystals' measured values and 50% above polycrystals', and one in ten was off by a factor of 2."}, "notes": ["The crystal is taken as perfectly ordered, and any mixing of its elements on one kind of site, as in a solid solution, would usually lower the conductivity, and greatly if their masses differ widely.", "The conductivity is a mean over directions, for the perfect lattice as it is at 0 K, whether or not that survives to this temperature.", "The force constants were fitted to the forces in 118 randomly displaced supercells, with Born charges found by perturbation theory with r²SCAN.", "The strongest bonds set the cubic forces' share, which says little of a loosely held atom.", "The carriers' medians are weighted by the heat that each mode carries, and that of the free path needn't be the product of the other two. These medians follow whichever modes still carry the heat, so more scattering can raise them.", "Branches are counted from the lowest at each wavevector.", "The phonons' mesh has 810 wavevectors, and a listed mode's share of the heat is that of all its equivalent wavevectors together. The modes nearest Γ also stand for the longer waves that the mesh misses, so their shares, and those of the lowest frequencies, depend on the mesh.", "Tunnelling between branches is in the conductivity, and is left out of the shares of the heat and of the medians.", "The grains' walls are taken to scatter every phonon. The values by axis within one grain have the bulk crystal's tunnelling.", "An element's sites are numbered in the order in which the structure lists them.", "Wavevectors q are in the reciprocal axes of the conventional cell.", "The remaining notes are on the crystal's structure and ground state.", "The gap in r²SCAN is typically 20 to 30% too narrow, by our tests."], "values": {"conductivity_W_per_m_K": 39, "conductivity_by_axis_W_per_m_K": {"a": 34, "b": 40, "c": 42}, "isotopically_pure_conductivity_W_per_m_K": 39, "conductivity_in_100_nm_grains_W_per_m_K": 16, "conductivity_by_axis_within_one_100_nm_grain_W_per_m_K": {"a": 15, "b": 15, "c": 18}, "frequency_below_which_heat_is_carried_in_100_nm_grains_cm-1": {"50%": 166, "90%": 447}, "percent_of_heat_by_the_lowest_three_branches_in_100_nm_grains": 56, "lattice_thermal_diffusivity_mm2_per_s": 16, "isochoric_heat_capacity_MJ_per_m3_K": 2.39, "heat_carriers": {"median_free_path_nm": 190, "median_speed_km_per_s": 5.4, "median_lifetime_ps": 25, "percent_of_heat_capacity_that_carries_half_the_heat": 0.57}, "frequency_below_which_heat_is_carried_cm-1": {"50%": 102, "90%": 326}, "percent_of_heat_by_frequency_cm-1": {"0 to 50": 20, "50 to 100": 30, "100 to 150": 23, "150 to 200": 9, "200 to 250": 2, "250 to 300": 5, "300 to 350": 4, "350 to 400": 2, "400 to 450": 1, "over 450": 4}, "percent_of_heat_by_branch": {"1": 39, "2": 27, "3": 14, "4": 1, "5": 0, "6": 0, "7 to 36": 18}, "modes_that_carry_the_most_heat": [{"branch": 1, "at": "q = (0, 1/9, 0)", "equivalent_wavevectors": 2, "frequency_cm-1": 36, "speed_km_per_s": 5.4, "lifetime_ps": 350, "percent_of_heat": 3.7}, {"branch": 2, "at": "q = (0, 1/9, 0)", "equivalent_wavevectors": 2, "frequency_cm-1": 45, "speed_km_per_s": 6.5, "lifetime_ps": 230, "percent_of_heat": 3.6}, {"branch": 1, "at": "q = (0, 0, 1/9)", "equivalent_wavevectors": 2, "frequency_cm-1": 41, "speed_km_per_s": 5.4, "lifetime_ps": 290, "percent_of_heat": 3.5}, {"branch": 2, "at": "q = (0, 0, 1/9)", "equivalent_wavevectors": 2, "frequency_cm-1": 50, "speed_km_per_s": 6.4, "lifetime_ps": 200, "percent_of_heat": 3.4}, {"branch": 1, "at": "q = (0, 1/9, 1/9)", "equivalent_wavevectors": 4, "frequency_cm-1": 55, "speed_km_per_s": 5.4, "lifetime_ps": 160, "percent_of_heat": 3.1}, {"branch": 1, "at": "q = (1/5, 1/9, 0)", "equivalent_wavevectors": 4, "frequency_cm-1": 59, "speed_km_per_s": 6.1, "lifetime_ps": 130, "percent_of_heat": 3.0}, {"branch": 1, "at": "q = (1/5, 0, 0)", "equivalent_wavevectors": 2, "frequency_cm-1": 38, "speed_km_per_s": 5.3, "lifetime_ps": 280, "percent_of_heat": 3.0}, {"branch": 1, "at": "q = (1/5, 0, 1/9)", "equivalent_wavevectors": 4, "frequency_cm-1": 63, "speed_km_per_s": 6.0, "lifetime_ps": 120, "percent_of_heat": 2.9}], "heat_capacity_weighted_anharmonic_linewidth_percent_of_frequency": 0.6, "cubic_forces_at_classical_thermal_displacements_percent_of_harmonic": 12, "four_phonon_percent_of_heat_carrying_phonons_scattering": 6, "tunnelling_percent_of_conductivity": 1}, "structure": {"cell": {"a": 9.453, "b": 5.489, "c": 4.875}, "sites": [["Na", "4a", 0, 0.1638, 0], ["Si", "8b", 0.1708, 0.3462, 0.4728], ["N", "4a", 0, 0.2735, 0.5152], ["N", "8b", 0.2192, 0.3747, 0.1253]], "relaxed_in": "r²SCAN", "starting_structure": "a calculated one from the Materials Project"}, "ground_state": {"method": "r²SCAN", "program": "dft", "energy_above_hull_meV_per_atom": 0, "magnetic_order": "none"}, "notes_on_the_results": {"notes": ["The conductivity would be 7% higher without four-phonon scattering, and unchanged in the relaxation-time approximation.", "Our own correction for the longest sound waves, which phono3py's mesh samples poorly, gives 17% of the conductivity.", "By the fitted force constants, the lowest optical mode at Γ is 203 cm⁻¹, moving the atoms mostly along a, with 91% of its kinetic energy on Na; and the lowest mode of the waves that double the cell, at the zone-boundary point q = (1, 0, 0), is 100 cm⁻¹, with 39% of its kinetic energy on N (36% on N2), 37% on Si and 24% on Na.", "A separate calculation of its harmonic spectrum, by frozen waves, found no imaginary mode at its own wavevectors."]}, "run_times": {"this_property": ["Drawing of randomly displaced supercells: 2 s on 4 vCPUs (Intel Xeon).", "r²SCAN single point, 60 runs: from 5 s (60 atoms, 2×2×2 k-mesh) to 14 s (60 atoms, 12 k-points) on 16 vCPUs, summing to 8.8 min.", "r²SCAN single point, 62 runs: from 5 s (36 atoms, 12 k-points) to 20 s (48 atoms, 2×2×2 k-mesh) on 4 vCPUs, summing to 11 min.", "r²SCAN DFPT permittivity and Born charges with their ground state (12 atoms, 72 k-points, further k-points of its own for the field's response): 8 s on 16 vCPUs (AMD EPYC).", "phono3py and FourPhonon, phonon Boltzmann transport with three-phonon scattering and randomly sampled four-phonon processes, after a fit of force constants to given forces (12 atoms, 810 three-phonon q-points): 3.9 min on 16 vCPUs (AMD EPYC).", "Together these used 4.2 vCPU-hours."]}}